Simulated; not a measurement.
{"formula": "MgCr2F12", "space_group": "P-1", "property": "lattice thermal conductivity", "of": {"temperature_K": 300}, "method": {"name": "the phonons' Boltzmann equation with three-phonon, four-phonon and isotope scattering but none by spins, and wave-like tunnelling between branches, on forces from r²SCAN+U+rVV10", "program": "The DFT code, phono3py 4.13 and FourPhonon 1.3, with our own scripts for the force constants", "known_error": "Our test against measurement left out runs that failed such a check."}, "notes": ["The crystal is taken as perfectly ordered, and any mixing of its elements on one kind of site, as in a solid solution, would usually lower the conductivity, and greatly if their masses differ widely.", "The forces are those of the ferromagnetic state that was calculated, at 0 K. Heat that the spins carry is left out, and so is their scattering of phonons. That scattering would lower the lattice's part, above all where the spins are disordered. In our test at 300 K, MnF₂, MnO and MnTe, and NiO and Fe₂O₃ with a U, came out at 0.7 to 1.4 times their measured conductivities, but Cr₂O₃ at 3.4 times.", "An element's sites are numbered in the order in which the structure lists them.", "Wavevectors q are in the reciprocal axes of the conventional cell.", "The remaining notes are on the crystal's structure and ground state.", "In our tests on five chlorides and bromides, the gap in r²SCAN with a U was up to 1.5 eV too narrow. We have tested no fluoride, whose gap may be several eV too narrow.", "r²SCAN+U+rVV10 can choose the wrong magnetic order, or give one to a crystal that really has none."], "caution": "Some of these results are doubtful; see the notes after them.", "values": {"conductivity_W_per_m_K": null}, "structure": {"cell": {"a": 4.826, "b": 5.137, "c": 8.363, "alpha": 74.29, "beta": 89.72, "gamma": 63.17}, "sites": [["Mg", "1a", 0, 0, 0], ["Cr", "2i", 0.2661, 0.5094, 0.7357], ["F", "2i", 0.0092, 0.7369, 0.8632], ["F", "2i", 0.0072, 0.2719, 0.4403], ["F", "2i", 0.072, 0.2725, 0.8034], ["F", "2i", 0.4337, 0.7437, 0.7068], ["F", "2i", 0.4533, 0.7403, 0.0701], ["F", "2i", 0.5025, 0.2625, 0.6337]], "relaxed_in": "r²SCAN+U+rVV10 (U = 1 eV on Cr)", "starting_structure": "a calculated one from the Materials Project"}, "ground_state": {"method": "r²SCAN+U+rVV10", "program": "dft", "energy_above_hull_meV_per_atom": 0, "magnetic_order": "ferromagnetic", "kind_of_order_is_decided_in_this_method": false}, "notes_on_the_results": {"notes": ["Those differ slightly, which adds to the error of any difference between the runs, and can by itself fail a check.", "The conductivity isn't settled, since much of the heat would pass by tunnelling between modes, which this method overestimates in a crystal of weakly bound layers, chains or molecules.", "The solution itself came to 1.20 W/(m K), as a mean over directions. That and the figures below may be far off, and count as no values. The force constants were fitted to the forces in 142 randomly displaced supercells, with Born charges found by perturbation theory with PBEsol+U, on the crystal as relaxed in that, with a U of 2.8 eV on Cr.", "By direction, the solution came to 1.15 W/(m K) along a, 1.56 along b and 0.94 along c, and its principal values are 0.84, 1.17 and 1.58. The lowest lies 22° from the normal to a and b. The lowest isn't settled, since much of it is tunnelling between modes, which this method overestimates across weakly bound layers or chains.", "The heat capacity is 2.77 MJ/(m³ K). In displacements as large as classical thermal motion's, the cubic forces are 19% of the harmonic ones. The strongest bonds set that figure, which says little of a loosely held atom. Over all the modes, most of which carry little heat, the phonons' widths are on average 5.5% of their frequencies. Four-phonon collisions make 25% of the scattering of those that carry the heat.", "Half of the heat is carried by phonons below 46 cm⁻¹, and nine tenths below 293, in a spectrum that reaches 798 and whose widest gap runs from 555 to 595. Half is carried by free paths of over 6.6 nm, in modes that hold 0.88% of the heat capacity. Half is carried by phonons that are faster than 2.2 km/s, and half by those that live longer than 2.7 ps. These medians follow whichever modes still carry the heat, so more scattering can raise them.", "By frequency, in steps of 100 cm⁻¹ from zero, the shares of the heat are 79, 8, 4, 3, 1 and 1%, with 4% above 600. By branch, counted from the lowest at each wavevector, the first 6 carry 24, 26, 25, 2, 2 and 1%, and the other 39 together 21%.", "These are the 8 modes with the largest shares of the heat on this mesh of 495 wavevectors, each with its number of equivalent wavevectors, its frequency, speed and lifetime, and their joint share: branch 3 at q = (0, 1/9, 0), ×2, 40 cm⁻¹, 4.5 km/s, 8.5 ps, 3.5%; branch 3 at q = (1/11, 1/9, 0), ×2, 37 cm⁻¹, 4.4 km/s, 7.5 ps, 2.9%; branch 3 at q = (1/11, 0, 0), ×2, 28 cm⁻¹, 3.8 km/s, 8.8 ps, 2.3%; branch 1 at q = (1/11, 0, 0), ×2, 12 cm⁻¹, 2.4 km/s, 18 ps, 1.9%; branch 3 at q = (0, 1/9, 1/5), ×2, 45 cm⁻¹, 4.4 km/s, 4.3 ps, 1.8%; branch 1 at q = (1/11, 1/9, 0), ×2, 19 cm⁻¹, 2.6 km/s, 13 ps, 1.8%; branch 2 at q = (0, 0, 1/5), ×2, 22 cm⁻¹, 2.7 km/s, 9.9 ps, 1.6%; branch 2 at q = (0, 1/9, 0), ×2, 21 cm⁻¹, 2.4 km/s, 13 ps, 1.5%. The modes nearest Γ also stand for the longer waves that the mesh misses, so their shares, and those of the lowest frequencies, depend on the mesh. The four-phonon rates are sampled at random, so the lifetime and share of a mode that is scattered mostly that way can be far off.", "It would be 30% higher without four-phonon scattering, the same with one isotope of each element, and 1% lower by relaxation times, which treat every collision as resisting the flow. Tunnelling between modes gives 31% of it, or 0.37 W/(m K), which is left out of the shares of the heat above. Our own correction for the longest sound waves, which phono3py's mesh samples poorly, gives 10% of the conductivity. In grains of 100 nm, whose walls scatter every phonon, it is 1.11 W/(m K), or 93% as much. That includes 0.37 W/(m K) of tunnelling, which was calculated again with the walls' scattering added to the modes' widths. Of the heat in those grains, tunnelling aside, half is carried below 51 cm⁻¹ and nine tenths below 313, and the lowest three branches carry 72%. Tunnelling isn't calculated again for the mean values without four-phonon scattering and with one isotope of each element, but is held at 0.37 W/(m K).", "By the fitted force constants, the lowest optical mode at Γ is 83 cm⁻¹, with 79% of its kinetic energy on F (32% on F4 and 16% on F2) and 21% on Cr; and the lowest mode of the waves that double the cell, at q = (0, 0, 1/2), is 34 cm⁻¹, with 64% of its kinetic energy on F (12% on F5 and 11% on F1) and 29% on Cr. Under 40 cm⁻¹ the fit can be off by tens of cm⁻¹, and can hide a weak instability. A mode can be low because its atoms are heavy, so these shares needn't show which atom is held most loosely.", "At 300 K its phonons are strongly damped. Heat then also shifts their frequencies, which is left out, and can change the value by a third or more.", "A separate calculation of its harmonic spectrum, by frozen waves, found no imaginary mode at its own wavevectors.", "The remaining notes are on the crystal's structure and ground state.", "The magnetic order is undecided, since the lowest states are too close to rank with confidence.", "The gap depends on the order: in r²SCAN+U+rVV10 and on the same k-points, another state, with opposed spins and no net moment, has a gap that is 0.06 eV wider."]}, "run_times": {"this_property": ["Drawing of randomly displaced supercells: 2 s on 4 vCPUs (AMD EPYC).", "r²SCAN+U+rVV10 single point, 141 runs (spin-polarised): from 29 s (45 atoms, 2×2×2 k-mesh) to 12 min (75 atoms, 30 k-points) on 16 vCPUs, summing to 8.0 h.", "r²SCAN+U+rVV10 single point, 2 runs (75 atoms, 30 k-points, spin-polarised): 34 to 36 min each on 32 vCPUs.", "r²SCAN+U+rVV10 single point, 3 runs (spin-polarised): from 17 min (45 atoms, 3×3×3 k-mesh) to 25 min (75 atoms, 3×3×3 k-mesh) on 16 vCPUs (AMD EPYC), summing to 64 min.", "r²SCAN+U+rVV10 single point, with its SCF unconverged (75 atoms, 30 k-points, spin-polarised): 28 min on 16 vCPUs (AMD EPYC).", "PBEsol+U single point, 4 runs (15 atoms, spin-polarised): from 4 s (24 k-points, light settings) to 15 s (60 k-points) on 4 vCPUs (AMD EPYC), summing to 32 s.", "PBEsol+U single point (15 atoms, 192 k-points, spin-polarised): 21 s on 16 vCPUs (AMD EPYC).", "PBEsol+U search for the lowest filling of the orbitals, 2 runs (15 atoms, 18 k-points, spin-polarised, light settings): 9 s to 1.9 min each on 4 vCPUs (AMD EPYC).", "PBEsol+U relaxation, 3 runs (15 atoms, spin-polarised): from 14 s (108 k-points, 2 steps) to 42 s (108 k-points, 12 steps) on 16 vCPUs (AMD EPYC), summing to 81 s.", "PBEsol+U single point with band energies, 2 runs (15 atoms, 196 k-points, spin-polarised): 20 s (bands at 44 k-points) and 27 s (bands at 326 k-points) on 16 vCPUs (AMD EPYC).", "PBEsol+U DFPT permittivity and Born charges with their ground state (15 atoms, 108 k-points, further k-points of its own for the field's response, spin-polarised): 2.6 min on 16 vCPUs (AMD EPYC).", "phono3py and FourPhonon, phonon Boltzmann transport with three-phonon scattering and randomly sampled four-phonon processes, after a fit of force constants to given forces (15 atoms, 495 three-phonon q-points): 10 min on 16 vCPUs (AMD EPYC).", "Together these used 193 vCPU-hours."]}}